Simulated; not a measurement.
{"subject": "Diffusion of one Al adatom on Al(111) with Ga in a quarter of its top layer", "series": ["Adatoms on Al(111) with Ga in a quarter of its top layer, in which the adatom changes", "Al adatoms on Al(111), with a solute in a quarter of its top layer, in which the solute changes"], "substrate": "The cell has Al₆₀Ga₄ and one adatom, in 11.28 × 11.28 Å at 60°, and is 22.4 Å high. It was cut from the fcc crystal (a = 3.990 Å in r²SCAN+rVV10), with close-packed rows along x, and its lowest 32 atoms are held. The added element's arrangement is a chosen model, p(2×2), and wasn't compared with others, such as mixed, clustered or misfitted ones. The clean slab was relaxed in each semilocal method, also from one random shake, which found nothing lower by over 0.02 eV. No other reconstruction was tried, whatever the real face does.", "method": {"r²SCAN+rVV10": "Plane-wave PAW in the DFT code, with a cutoff of 450 eV (the middle of a smooth one), 3 × 3 k-points centred on Γ, Gaussian smearing of 0.15 eV extrapolated to zero, and a dipole correction. Sites and saddles were run without spin, unless a test of each found a lower magnetic state. Each site and saddle is converged to 0.03 eV/Å on DFT's own forces, and each saddle's DFT curvature along its path is negative or nearly zero, unless a doubt says otherwise. Forces had an SCF tolerance of 1e-6 eV an atom, which is looser than the default. Each energy had the default, and the program's search for lower electronic states.", "PBEsol": "Converged in the same way at its own lattice constant (+0.6%), with a cutoff of 420 eV. Its points began at r²SCAN+rVV10's, and it had no search of its own for other sites or paths.", "RPBE": "Converged in the same way at its own lattice constant (+1.9%), with a cutoff of 420 eV. r²SCAN+rVV10's points didn't give its barriers, so it had a search of its own, from those paths.", "search": "The learned potential PET-MAD-S v1.6.0, corrected to this case's 47 r²SCAN+rVV10 points, proposed the structures. From 9 unlike places it found 4 sites and traced 5 paths between sites, and 6 exchanges with one surface atom, of which DFT followed the lowest if it came within about 0.6 eV of the hops. Every energy here is DFT's, but which sites a saddle joins, and the stability of each point in other directions, rest on that corrected potential.", "left_out": "The energies have no zero-point or thermal part, and no spin–orbit coupling. The cell is neutral, and the surface has no defects but those named."}, "known_errors": ["No measurement on a strained, capped, alloyed or partly covered metal was compared. Against 87 measured barriers on flat faces, mostly of metals, r²SCAN+rVV10's median error is 26% (0.08 eV), more often too high than too low, which misses our mark of 20%. Between cases that share an adatom or a substrate and differ by over 0.1 eV, it has the right order in 169 of 186 pairs, with a mean error of 47% of the mean difference. The measurements have errors too, and those of different laboratories sometimes differ severalfold. On the 67 that all three have, the median errors are 25% in r²SCAN+rVV10, 26% in PBEsol and 19% in RPBE.", "Against 26 measured adsorption energies of metal atoms, nearly all on metals, r²SCAN+rVV10's median error is 26% (0.53 eV; always guessing the measured median gives 15%), and it binds too strongly in 21. That misses our mark of 10%.", "A harder search from other starts, begun on another potential, was made for 24 random cases of this sort. It changed none of 31 barriers by over 0.03 eV, and 2 more had a value in only one of the searches. Rearranged structures are only met by chance, and it met one over 0.1 eV below the usual search's lowest in 1 of those cases. In one its lowest site was 1.6 eV (20%) higher.", "In 15 random cases on flat metals, two more layers with a finer k-mesh and more vacuum changed barriers by a mean of 0.01 eV (2% of their mean size) and at most 0.03 eV, and adsorption energies by a mean of 0.04 eV (1% or less of their mean size) and at most 0.14 eV. In 1 case the larger cell gave no barrier. In one more the two cells' lowest sites were unlike structures, 2.8 eV apart.", "In 11 random cases on flat metals, a wider cell changed barriers by a mean of 0.01 eV (3% of their mean size) and at most 0.07 eV, and adsorption energies by a mean of 0.04 eV (1% of their mean size) and at most 0.11 eV. In one more the two cells' lowest sites were unlike structures, 1.1 eV apart."], "meanings": "An adsorption energy is from the clean slab and the free atom, and is negative where the atom binds. A barrier for hopping is the highest saddle on the lowest route that was found from the adatom's lowest site to a copy of it, less that site's energy. A structure counts as rearranged, and not as a site, if an atom of the slab has left its place, or if the adatom lies over 2 Å below where it would touch the slab from above (by covalent radii). In an exchange the adatom takes a surface atom's place, and that atom becomes the adatom. Its barrier also counts from the lowest site.", "energies_eV": {"barrier for hopping, in the easiest direction": {"r²SCAN+rVV10": 0.068, "PBEsol": 0.055, "RPBE": 0.115}, "barrier for exchange with a surface atom": {"r²SCAN+rVV10": 0.464, "PBEsol": 0.403, "RPBE": 0.307}, "adsorption energy": {"r²SCAN+rVV10": -2.874, "PBEsol": -2.979, "RPBE": -2.482}}, "agreement_between_methods": ["The barrier for hopping spans 0.060 eV among these 3 methods, or 76% of their mean size.", "The adsorption energy spans 0.497 eV among these 3 methods, or 18% of their mean size.", "Of the easiest hop and exchange, the easiest hop is lower in r²SCAN+rVV10, PBEsol and RPBE.", "They agree on the sign of each energy that more than one of them gives."], "rates_per_second": {"about": "At 25, 100, 250 and 400 °C, for crossing one copy of that saddle from the site that its barrier counts from, by transition-state theory with no tunnelling or recrossing. Every method takes r²SCAN+rVV10's prefactors, which treat the adatom alone, on a held slab, as a quantum harmonic oscillator. The prefactors haven't been checked against measurements, and an error of 0.1 eV in a barrier changes a rate 49-fold at 25 °C and 5.6-fold at 400 °C.", "hopping, in the easiest direction": {"prefactor": "3.0e12, 3.0e12, 3.0e12, 3.0e12 (from vibrations of 2.7, 5.8 and 6.8 THz at the site, and 5.4 and 6.8 THz across the saddle)", "note": "The barrier is under 3 kT from 25 °C in r²SCAN+rVV10 and PBEsol, and from 250 °C in RPBE. The motion is then no longer by separate hops, and the rate is only a scale.", "r²SCAN+rVV10": "2.1e11, 3.6e11, 6.6e11, 9.2e11", "PBEsol": "3.5e11, 5.4e11, 8.8e11, 1.2e12", "RPBE": "3.4e10, 8.4e10, 2.3e11, 4.1e11", "fastest_over_slowest": "10, 6.5, 3.8, 2.8"}, "exchange with a surface atom": {"prefactor": "3.0e12, 3.0e12, 3.0e12, 3.0e12 (assumed to be that for hopping in the easiest direction, so these rates may be tenfold off or more)", "r²SCAN+rVV10": "4.3e4, 1.6e6, 1.0e8, 1.0e9", "PBEsol": "4.6e5, 1.1e7, 3.9e8, 2.9e9", "RPBE": "1.9e7, 2.1e8, 3.3e9, 1.5e10", "fastest_over_slowest": "4.5e2, 1.3e2, 33, 15"}}, "routes_in_r²SCAN+rVV10": {"barrier for hopping, in the easiest direction": "Routes of this height span the whole plane. On the corrected potential one of them has 5 moves, of 1.6, 0.6, 1.8, 1.8 and 0.6 Å, and advances by (5.6, 0.0) Å.", "barrier for exchange with a surface atom": "On the corrected potential the Ga atom that is pushed out ends 3.0 Å from where the adatom was."}, "sites_and_saddles_in_r²SCAN+rVV10": {"lowest site": {"place": "a bridge", "nearest_neighbours_A": "1 Ga at 2.54, 1 Al at 2.59, 1 Al at 2.81, 1 Al at 3.00", "height_over_the_clean_slab's_outermost_atom_A": 1.81, "most_displaced_atom_of_the_slab": "Ga, by 0.30 Å", "adatom's_Hirshfeld_moment_muB": 0.0, "change_in_the_work_function_eV": 0.07, "atoms_around_the_adatom_A": "Al 0.00 0.00 0.00; Ga -0.95 1.31 -1.95; Al 0.72 -1.57 -1.93; Al 1.94 1.04 -1.76; Al -2.09 -1.28 -1.73; Al 0.61 3.62 -1.86"}, "saddle of the hop": {"energy_over_the_lowest_site_eV": 0.068, "place": "0.3 Å from a bridge", "nearest_neighbours_A": "2 Al at 2.60, 1 Al at 2.80", "height_over_the_clean_slab's_outermost_atom_A": 1.93, "most_displaced_atom_of_the_slab": "Al, by 0.18 Å", "adatom's_Hirshfeld_moment_muB": 0.0, "change_in_the_work_function_eV": 0.08, "adatom's_rough_share_of_the_motion_along_the_path": 0.77, "atoms_around_the_adatom_A": "Al 0.00 0.00 0.00; Al 1.07 -1.21 -2.03; Al -0.51 1.53 -2.03; Al -1.80 -1.04 -1.88; Ga 2.31 1.33 -1.84; Ga -0.44 -3.57 -1.95; Ga -3.31 1.40 -1.95"}, "saddle of the exchange": {"energy_over_the_lowest_site_eV": 0.464, "nearest_neighbours_A": "1 Ga at 2.42, 2 Al at 2.58", "height_over_the_clean_slab's_outermost_atom_A": 1.51, "most_displaced_atom_of_the_slab": "Ga, by 1.89 Å, with its neighbours 1 Al at 2.42, 1 Al at 2.51, 1 Al at 2.52 Å", "adatom's_Hirshfeld_moment_muB": 0.0, "change_in_the_work_function_eV": 0.03, "adatom's_rough_share_of_the_motion_along_the_path": 0.44, "atoms_around_the_adatom_A": "Al 0.00 0.00 0.00; Ga 0.00 2.42 -0.08; Al 1.45 -1.43 -1.58; Al -1.46 -1.43 -1.58; Al 2.48 1.17 -1.48; Al -2.49 1.17 -1.48; Al 1.37 0.35 -3.85; Al -1.37 0.35 -3.85; Al 0.00 -3.86 -1.59"}, "end of the exchange": {"nearest_neighbours_A": "1 Ga at 2.67, 2 Al at 2.78, 2 Al at 2.80, 1 Al at 2.84, 2 Al at 2.86, 1 Al at 2.94, 1 Al at 2.95", "height_over_the_clean_slab's_outermost_atom_A": -0.06, "most_displaced_atom_of_the_slab": "Ga, by 2.61 Å, with its neighbours 1 Al at 2.60, 1 Al at 2.61, 1 Al at 2.67 Å", "place": "in the place of the atom that it pushed out", "adatom's_Hirshfeld_moment_muB": 0.0, "change_in_the_work_function_eV": 0.08, "atoms_around_the_adatom_A": "Al 0.00 0.00 0.00; Ga 0.00 1.82 1.96; Al 1.41 -2.40 0.01; Al -1.41 -2.40 0.01; Al 1.42 -0.77 -2.29; Al -1.42 -0.77 -2.29; Al 0.00 1.67 -2.30; Al -2.86 0.02 0.02; Al 2.86 0.01 0.02; Al 1.52 2.52 -0.03; Al -1.52 2.52 -0.03; Al 0.00 -3.21 -2.31; Al 2.84 1.66 -2.30; Al -2.84 1.66 -2.30"}, "other site 1": {"energy_over_the_lowest_site_eV": 0.014, "place": "an hcp hollow (above an atom of the second layer)", "nearest_neighbours_A": "1 Al at 2.63, 2 Al at 2.64", "height_over_the_clean_slab's_outermost_atom_A": 1.94, "most_displaced_atom_of_the_slab": "Al, by 0.10 Å", "adatom's_Hirshfeld_moment_muB": 0.0, "change_in_the_work_function_eV": 0.07, "atoms_around_the_adatom_A": "Al 0.00 0.00 0.00; Al -1.49 0.87 -1.99; Al 0.01 -1.72 -2.00; Al 1.50 0.86 -2.00; Ga -2.85 -1.65 -1.95; Ga 0.01 3.31 -1.95; Ga 2.87 -1.65 -1.95"}, "other site 2": {"energy_over_the_lowest_site_eV": 0.048, "place": "an fcc hollow (above no atom of the second layer)", "nearest_neighbours_A": "3 Al at 2.64", "height_over_the_clean_slab's_outermost_atom_A": 1.97, "most_displaced_atom_of_the_slab": "Al, by 0.08 Å", "adatom's_Hirshfeld_moment_muB": 0.0, "change_in_the_work_function_eV": 0.09, "atoms_around_the_adatom_A": "Al 0.00 0.00 0.00; Al -1.47 -0.85 -2.01; Al 0.01 1.71 -2.01; Al 1.49 -0.85 -2.01; Ga -2.83 1.64 -1.98; Ga 0.01 -3.28 -1.98; Ga 2.85 1.64 -1.98"}}, "in_the_other_searches": {"RPBE": {"lowest site": {"place": "an hcp hollow (above an atom of the second layer)", "nearest_neighbours_A": "3 Al at 2.68", "size_of_the_adatom's_moment_muB": 0.0}, "saddle of the easiest hop": {"place": "0.2 Å from an fcc hollow (above no atom of the second layer)", "nearest_neighbours_A": "1 Ga at 2.64, 1 Al at 2.66, 1 Al at 2.74", "size_of_the_adatom's_moment_muB": 0.0}}}, "clean_surface": {"work_function_eV": {"r²SCAN+rVV10": 4.16, "PBEsol": 4.11, "RPBE": 3.94}}, "free_atom": {"moment_muB": {"r²SCAN+rVV10": 1.0, "PBEsol": 1.0, "RPBE": 1.0}}, "run_times": ["r²SCAN+rVV10 relaxation of a bulk metal in the DFT code (1 atoms): 7 s on 8 vCPUs (AMD EPYC).", "r²SCAN+rVV10 relaxation of a clean slab (64 atoms): 85 s on 16 vCPUs (AMD EPYC).", "search for sites and paths on the learned potential PET-MAD-S v1.6.0 (65 atoms): 188 s on 8 vCPUs (Intel Xeon).", "r²SCAN+rVV10 single points that steer the search in the DFT code, 6 runs (65 atoms): 7 to 13 s each on one H100.", "search for sites and paths on the learned potential PET-MAD-S v1.6.0, corrected to the DFT points so far, 11 runs (65 atoms): 294 to 914 s each on 8 vCPUs (AMD EPYC, Intel Xeon).", "r²SCAN+rVV10 points that settle a minimum, and its search for lower states, in the DFT code, 5 runs (65 atoms): 25 to 28 s each on one H100.", "r²SCAN+rVV10 points that settle a saddle, and its search for lower states, in the DFT code, 7 runs (65 atoms): 22 to 36 s each on one H100.", "r²SCAN+rVV10 single point of a clean slab, with the search for lower states, in the DFT code (64 atoms): 14 s on one H100.", "r²SCAN+rVV10 states of a free atom in the DFT code (1 atoms): 222 s on 8 vCPUs (AMD EPYC).", "r²SCAN+rVV10 single points for the adatom's vibrations in the DFT code, 2 runs (65 atoms): 18 to 33 s each on one H100.", "PBEsol relaxation of a bulk metal in the DFT code (1 atoms): 5 s on 8 vCPUs (AMD EPYC).", "PBEsol relaxation of a clean slab, 2 runs (64 atoms): 8 to 14 s each on one H100.", "PBEsol single point of a clean slab, with the search for lower states, in the DFT code (64 atoms): 12 s on one H100.", "PBEsol states of a free atom in the DFT code (1 atoms): 65 s on 8 vCPUs (AMD EPYC).", "PBEsol points that settle a minimum, and its search for lower states, in the DFT code, 3 runs (65 atoms): 20 to 56 s each on one H100.", "PBEsol points that settle a saddle, and its search for lower states, in the DFT code, 4 runs (65 atoms): 28 to 32 s each on one H100.", "RPBE relaxation of a bulk metal in the DFT code (1 atoms): 6 s on 8 vCPUs (AMD EPYC).", "RPBE relaxation of a clean slab, 2 runs (64 atoms): 10 to 15 s each on one H100.", "RPBE single point of a clean slab, with the search for lower states, in the DFT code (64 atoms): 13 s on one H100.", "RPBE states of a free atom in the DFT code (1 atoms): 41 s on 8 vCPUs (AMD EPYC).", "RPBE points that settle a minimum, and its search for lower states, in the DFT code, 5 runs (65 atoms): 18 to 29 s each on one H100.", "RPBE points that settle a saddle, and its search for lower states, in the DFT code, 5 runs (65 atoms): 22 to 38 s each on one H100.", "RPBE single points that steer the search in the DFT code, 2 runs (65 atoms): 10 s each on one H100."]}